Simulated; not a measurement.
{"formula": "CoP3", "space_group": "Im-3", "property": "point defect", "of": {"defect": "interstitial H"}, "method": {"name": "HSE06 supercell at one k-point, with the atoms held where r²SCAN left them after a search in PBEsol, and corrected for its size", "program": "VASP 6.6.1, with our DFT code for the band gap and the permittivities, our DFT code for the step to the valence-band top, and pydefect 0.10.1 for the correction", "known_error": "Hydrogen's levels were 0.09 eV from measured ones on average in eight semiconductors; those tests had no host whose gap r²SCAN closes. Any check of this hybrid's levels against measurement, here or in the notes, used r²SCAN's step from the supercell's highest filled level to the valence-band top. None was repeated with the hybrid's own step, which is used here. That step is calculated in our DFT code, and is taken to be the same in VASP."}, "notes": ["This method can miss carriers that trap themselves on low-spin Co in its oxides, so it may miss one on Co here, and a shallow level may in truth be deep.", "A shallow level's depth isn't the hybrid's own, since the model takes its mass and permittivity from the study in r²SCAN. HSE06 may make the gap of a non-magnetic compound of Co far too wide, as it does pyrite's by over 1 eV, so levels may lie nearer one edge or both than is given."], "caution": "Some of these results are doubtful; see the notes after them.", "structure": {"cell": {"a": 7.69}, "sites": [["Co", "8c", 0.25, 0.25, 0.25], ["P", "24g", 0, 0.1455, 0.3478]], "relaxed_in": "r²SCAN", "starting_structure": "a measured one from the Crystallography Open Database"}, "values": {"host_band_gap_eV": 0.19, "stable_charges": [0, -1], "transition_levels": [{"charges": "0/-1", "above_valence_band_eV": 0.0, "below_conduction_band_eV": 0.19, "kind": "shallow acceptor"}]}, "ground_state": {"method": "r²SCAN", "program": "our DFT code", "energy_above_hull_meV_per_atom": 0, "magnetic_order": "none"}, "notes_on_the_results": {"notes": ["Charges from +1 to −1 were calculated, in a supercell of 64 atoms whose images lie 10.9 Å apart. There, at one mean-value k-point, away from Γ, VASP relaxed ten defect structures with PBEsol, and then, with r²SCAN, the best at each charge that the defect held. A relaxation stops, often at its first step in the second functional, once it is predicted to gain under 4 meV more in the first or 8 meV in the second, and that gain is counted. One that runs out of steps may have up to 50 meV left. The size correction (after Kumagai and Oba) uses a static permittivity of 16.8, from our DFT code's perturbation theory with r²SCAN. That functional gives this crystal next to no gap, so the permittivity is a rough one, from a coarse k-mesh that avoids the points of high symmetry, and with the response to a field in HSE06.", "VASP then ran HSE06 on three of the defect's structures and on the perfect cell, with the atoms held. Those are the states that were stable in r²SCAN or might become so, and the hybrid hasn't tested any other charge. The valence-band top is the perfect cell's highest level, moved by HSE06's own step from its k-point to the true top, and the gap of 0.2 eV is HSE06's by our DFT code. The step from the perfect cell's highest filled level to the valence-band top is 1.17 eV, by two HSE06 runs in our DFT code on r²SCAN's structures: the perfect supercell at its one k-point, and the crystal's own cell on a k-mesh. Having only one k-point shifts that level, usually downwards through the exact exchange, and counting the step from it cancels that error.", "As the Fermi level rises through the gap, the defect's charge goes from 0 to −1. (0/−1) is shallow: no deeper state of its hole was found, and a hydrogen-like model with a calculated band mass of 0.16 free-electron masses binds it by under 0.01 eV. No positive state was found to be stable in the gap (though the crossing (+1/−1) lies only 0.05 eV inside the valence band).", "Counting from the valence-band top, the study from r²SCAN's energies, in the same gap, has (+1/−1) at 0.05 eV.", "At a charge of −1, it has 12 P at 2.75 to 2.97 Å and 4 Co at 3.24 to 3.33 Å.", "With so narrow a gap in r²SCAN the bands are far from parabolic, so the band mass is rough, and so is a shallow level's depth. Only the nearest neighbours are listed, so longer bonds may be left out.", "At least one of VASP's SCFs in the hybrid diverged. Our script discards such an SCF and tries again, with gentler mixing or else by direct minimisation (ALGO = All), which the inputs here may not show. A retry can fail too, or end in an electronic state that isn't the lowest.", "The remaining notes are on the crystal's structure and ground state.", "The ground state's bands, in r²SCAN, touch or overlap only slightly, and that functional can close a real gap."]}, "run_times": {"this_property": ["Our DFT code, r²SCAN single point (16 atoms, 4×4×4 k-mesh): 7 s on 4 vCPUs (AMD EPYC).", "Our DFT code, HSE06 single point with band energies, 2 runs (16 atoms, 4×4×4 k-mesh): 35 s (bands at 1 k-point) and 47 s (bands at 2 k-points) on 16 vCPUs (AMD EPYC).", "Our DFT code, r²SCAN single point with band energies (16 atoms, 5×5×5 k-mesh, bands at 4 k-points): 6 s on 4 vCPUs (AMD EPYC).", "Our DFT code, r²SCAN DFPT permittivity and Born charges with their ground state (16 atoms, 32 k-points): 5.9 min on 4 vCPUs (AMD EPYC).", "Our DFT code, HSE06 DFPT permittivity and Born charges with their ground state (16 atoms, 32 k-points): 19 min on 16 vCPUs (AMD EPYC).", "Our DFT code, r²SCAN DFPT Γ-point phonons with their ground state (16 atoms, 32 k-points): 17 min on 16 vCPUs (AMD EPYC).", "pydefect, finite-size charge corrections, 12 runs: 2 to 3 s each on 4 vCPUs, summing to 27 s.", "Our DFT code, HSE06 single point of the perfect supercell for the step to the valence-band top (64 atoms, 1 k-point): 62 s on 16 vCPUs (Intel Xeon).", "Our DFT code, HSE06 single point with band edges for the step to the valence-band top (16 atoms, 125 k-points): 80 s on 16 vCPUs (Intel Xeon).", "Its runs, timed or not, include those on the perfect crystal, and the semilocal search for the defect's structures."]}}